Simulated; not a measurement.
{"step": "RuCp2* → Ru(Cp)* + (Cp)*", "abbreviations": {"Cp": "cyclopentadienyl, C5H5"}, "face": "Ru(10-15)", "about": "Part of a network of reactions for the thermal atomic layer deposition of Ru on itself. The slab was cut from the crystal at rev-vdW-DF2's lattice (a = 2.711, c = 4.276 Å), and is 7.2 Å thick, with its lowest 50% of atoms held. It has narrow (0001) terraces, between steps of both close-packed sorts. In rev-vdW-DF2's tests of this slab with Cl, CO and an adatom, a finer k-mesh than the energies' moved an energy of adsorption by up to 0.01 eV (0.6%), a wider cell (where the site was the same) by 0.01 eV (0.6%), and more held layers by 0.13 eV (7.0%), where the percentages are of those energies' mean size.", "method": "Plane-wave PAW DFT in our DFT code. rev-vdW-DF2 made the structures and vibrations, from starts that learned potentials proposed, and r²SCAN+rVV10, optB88-vdW and RPBE are single points on those structures. optB88-vdW is close kin to rev-vdW-DF2, so their agreement shows little, and RPBE has no dispersion, so it binds large fragments too weakly. A star marks what is adsorbed. Each fragment is alone in its cell on a clean face, where a film that grows is crowded and rough. Energies are electronic, with no zero-point energy unless they say so. The slab is Ru100, with its lowest 50 atoms held, in a cell of 1.69 nm² by 25 Å, with a dipole correction. Its k-mesh is 2×2 shifted for structures and 2×2 shifted for energies, which are extrapolated from a Gaussian smearing of 0.2 eV. Each energy had a search for lower electronic states. rev-vdW-DF2's also tested for a magnet, and the other methods have spin only where it found one. Wavenumbers are with the slab held still, so by the reduced mass the stretch of a bond to one of its atoms is too low, by up to about half where that atom is much the lighter. Reactants and products are each at their lowest found, and apart, from runs that aren't among those timed here. For a metal complex that any cycle doses, a whole silane, H2, O2, O3 and N2O, that is only among the forms in which it lands from the gas. Free molecules and solids were relaxed in rev-vdW-DF2 too, in cells and meshes of their own, and each method has one cutoff for them and the slab. Atoms count as bonded within 1.22 times the sum of their covalent radii plus 0.1 Å, and hollows of different stacking aren't told apart.", "search": "The learned potential PET-MAD began 32 scans, and refined the lowest, which it also tried at 24 other places. Another learned potential climbed from 32 copies of the lowest tops. DFT tried 3 of the lowest paths, and a lower one may exist. Moves between sites and conformers are taken to be faster than the step. One calculator jumped between all these structures, which is the likely cause of any warning on its trajectory's energy.", "known_errors": ["Against 15 barriers of small molecules on Ru, Rh, Ir and NiAl, derived from measurements (three are those of functionals that match molecular beams, one of them RPBE), the mean absolute error was 0.41 eV (46% of the mean size) in rev-vdW-DF2, 0.50 (55%) in r²SCAN+rVV10, 0.35 (39%) in optB88-vdW and 0.16 (18%) in RPBE. On average rev-vdW-DF2 put the 7 from the gas 0.56 eV (77%) too low, the 5 splittings on the surface 0.29 eV (31%) too low and the 3 recombinations 0.28 eV (22%) too high. In rev-vdW-DF2, 29 differences between them of over 0.2 eV (0.87 on average) were 58% off, and 86% had the right sign. So rev-vdW-DF2 missed our pass mark (0.2 eV and 25%, with differences under 50% off and 85% right in sign). RPBE met it. Trends between faces are barely tested. No measured case had a halogen, a precursor or a large ligand, or was on Mo or a silicide.", "In all 26 whole reactions that were checked against tabulated enthalpies (of metal halides, carbonyls and RuO₄), all four methods put the way from the gaseous precursor to the film too far uphill, by a mean 1.6 to 1.9 eV a molecule (47% to 57% of the mean size). Their spread doesn't show this error, and how it's shared among the steps is unknown.", "A random 162 steps were searched again on PET-MAD alone, about three times as hard and from another seed. In rev-vdW-DF2 its top was over 0.1 eV lower (about 14% of a typical barrier) in 24, and that much higher in 11. Only 10 of the lower ones were converged saddles that lead to the products, and those were at most 0.5 eV lower.", "As a test of the program alone, VASP made r²SCAN+rVV10 single points on the same structures for 1099 steps of smaller fragments without spin. Its barriers differed from our DFT code's by a mean 0.004 eV (0.6% of their mean size), and by at most 0.03."], "outcome": "The top is a saddle that was converged on DFT's forces, with a negative curvature along its mode. DFT relaxations from its two sides gave the structures before and after it. Those could stop at 0.05 eV/Å, so either may be a shelf and no true minimum. It's the highest point of a path of several stages, not all of which DFT followed.", "top_above_the_reactants_eV": {"rev-vdW-DF2": 0.09, "r²SCAN+rVV10": 0.02, "optB88-vdW": 0.21, "RPBE": 0.13, "range": "0.19 eV, 169% of their mean size (0.19 eV without RPBE)"}, "top_above_the_free_molecule_eV": {"rev-vdW-DF2": -3.32, "r²SCAN+rVV10": -3.77, "optB88-vdW": -3.08, "RPBE": -0.46, "range": "3.31 eV, 125% of their mean size (0.69 eV without RPBE)", "signs": "agree"}, "reaction_energy_eV": {"rev-vdW-DF2": -1.8, "r²SCAN+rVV10": -1.91, "optB88-vdW": -1.76, "RPBE": -2.12, "range": "0.36 eV, 19% of their mean size (0.15 eV without RPBE)", "signs": "agree"}, "rates": {"about": "By transition-state theory, at kT/h over the highest in free energy of the top and the two sides, with no tunnelling, diffusion or count of equivalent paths. Where two fragments meet, a constant is per site, and is to be multiplied by both coverages. The adsorbate's atoms vibrate harmonically on a rigid slab, with imaginary modes and those under 50 cm⁻¹ raised to that, which understates the entropy of what is loosely bound.", "°C": [200, 300, 400], "forward": {"rev-vdW-DF2_zero_point_change_to_the_top_eV": -0.01, "rev-vdW-DF2_prefactor_over_the_top_at_300_°C_per_s": "1.5e+12", "log10_rate_constant_per_s": {"rev-vdW-DF2": [11.4, 11.5, 11.6], "r²SCAN+rVV10": [12.2, 12.2, 12.1], "optB88-vdW": [10.1, 10.4, 10.7], "RPBE": [11.0, 11.2, 11.3], "range": [2.1, 1.8, 1.4], "range_without_RPBE": [2.1, 1.8, 1.4]}}, "backward": {"rev-vdW-DF2_zero_point_change_to_the_top_eV": -0.13, "rev-vdW-DF2_prefactor_over_the_top_at_300_°C_per_s": "2.5e+12", "log10_rate_constant_per_s": {"rev-vdW-DF2": [-6.4, -3.1, -0.8], "r²SCAN+rVV10": [-6.7, -3.4, -1.0], "optB88-vdW": [-7.2, -3.8, -1.4], "RPBE": [-10.2, -6.2, -3.4], "range": [3.8, 3.1, 2.6], "range_without_RPBE": [0.8, 0.7, 0.6]}}, "from_the_gas": {"about": "Of an ideal gas that is trapped at every collision, and then either leaves or takes this step, on 15 sites a nm².", "collisions_per_site_and_s_at_10_Pa": [5300.0, 4800.0, 4500.0], "log10_chance_per_collision": {"rev-vdW-DF2": [0.0, 0.0, 0.0], "r²SCAN+rVV10": [0.0, 0.0, 0.0], "optB88-vdW": [0.0, 0.0, 0.0], "RPBE": [0.0, -0.1, -0.3], "range": [0.0, 0.1, 0.3], "range_without_RPBE": [0.0, 0.0, 0.0]}}}, "in_rev-vdW-DF2": {"apart": {"RuCp2*": "Ru to 5 Ru; C to 1 Ru (×6)", "Ru(Cp)*": "Ru to 5 Ru; C to 1 Ru (×4)", "(Cp)*": "C to 1 Ru (×4); C to 2 Ru"}, "along_the_path": {"before": {"eV_against_the_top_on_the_structures_mesh": -0.15, "parting_Ru1–C14_Å": 2.15, "bonded": "Ru to 5 Ru; C to 2 Ru (×2); C to 1 Ru (×5); H to 1 Ru"}, "top": {"eV_against_the_top_on_the_structures_mesh": 0.0, "parting_Ru1–C14_Å": 2.78, "bonded": "Ru to 5 Ru; C to 2 Ru (×2); C to 1 Ru (×5); H to 1 Ru"}, "after": {"eV_against_the_top_on_the_structures_mesh": -1.53, "parting_Ru1–C14_Å": 5.12, "bonded": "Ru to 5 Ru; C to 1 Ru (×6); C to 2 Ru (×3); H to 1 Ru"}}, "at_the_top": {"bonds_to_the_slab_Å": {"Ru1–Ru(s)": [2.49, 2.54, 2.66, 2.7, 2.75], "C2–Ru(s)": [2.25, 2.36], "C10–Ru(s)": [2.19], "C12–Ru(s)": [2.28, 2.3], "H13–Ru(s)": [1.93], "C14–Ru(s)": [2.25], "C16–Ru(s)": [2.19], "C18–Ru(s)": [2.17], "C20–Ru(s)": [2.24]}, "own_bonds_Å": {"Ru1–C4": 2.31, "C2–C4": 1.48, "Ru1–C6": 2.15, "C4–C6": 1.44, "C6–C8": 1.45, "C2–C10": 1.46, "C8–C10": 1.43, "C12–H13": 1.15, "C12–C14": 1.51, "C14–C16": 1.48, "C16–C18": 1.46, "C12–C20": 1.45, "C18–C20": 1.48}, "bader_charge_e": -0.82, "bader_charges_e": {"Ru1": 0.19, "C2": -0.2, "C4": -0.09, "C6": -0.14, "C8": -0.09, "C10": -0.12, "C12": -0.2, "C14": -0.14, "C16": -0.14, "C18": -0.15, "C20": -0.14}, "work_function_eV": {"clean": 4.87, "with_it": 4.16}, "d_band_centre_of_the_bonded_atoms_when_clean_eV": -1.44, "largest_move_of_a_slab_atom_Å": 0.24, "wavenumbers_cm-1": "57i 65 97 118 121 150 157 187 211 218 259 269 327 351 370 524 528 563 583 701 715 724 729 738 745 760 774 779 822 834 847 857 891 906 924 951 963 995 998 1013 1016 1031 1120 1161 1181 1201 1241 1250 1283 1300 1304 1336 1354 2375 2621 2782 2907 2991 3073 3086 3105 3115 3119", "structure_Å": "Ru1 0.00 0.00 0.62; C2 0.35 2.93 1.67; H3 -0.02 3.98 1.90; C4 -0.52 1.77 2.00; H5 -1.61 1.86 2.10; C6 0.29 0.76 2.61; H7 -0.06 0.00 3.31; C8 1.67 1.18 2.47; H9 2.53 0.64 2.86; C10 1.71 2.54 2.03; H11 2.54 3.22 2.20; C12 1.18 -3.24 0.70; H13 0.11 -3.46 1.08; C14 1.79 -2.01 1.32; H15 1.14 -1.55 2.08; C16 3.13 -2.44 1.79; H17 3.67 -1.92 2.58; C18 3.35 -3.84 1.46; H19 4.00 -4.49 2.06; C20 2.11 -4.35 0.83; H21 1.77 -5.37 1.09; Ru(s) -0.56 1.08 -1.55; Ru(s) 0.78 -1.39 -1.56; Ru(s) -1.85 -1.20 -0.65; Ru(s) 1.46 2.10 -0.10; Ru(s) 2.64 -0.43 -0.03; Ru(s) 0.16 4.47 -0.12; Ru(s) 2.05 -3.78 -1.33; Ru(s) -0.60 -3.62 -0.71; Ru(s) 4.20 -2.61 -0.11"}}, "notes": ["Whatever has over nine atoms other than H is in a wider cell than the rest. Each energy is taken against its own cell's clean slab."], "notes_on_the_results": {"doubts": ["Ru(Cp)* has a ring that lies on the slab, and holds its Ru by only one carbon, so it's well on the way to splitting."]}, "run_times": ["a search for a fragment's poses with the learned potential PET-MAD (121 atoms): 1,152 s on 16 vCPUs (AMD EPYC).", "a search for a step's saddles with the learned potential PET-MAD (121 atoms): 5,044 s on 16 vCPUs (Intel Xeon).", "rev-vdW-DF2 search for a saddle and its ends in our DFT code, with the learned potential PET-MAD choosing the steps (121 atoms): 25,740 s on 16 vCPUs (Intel Xeon).", "rev-vdW-DF2 relaxation of a slab in our DFT code (100 atoms): 60 s on 16 vCPUs (AMD EPYC).", "rev-vdW-DF2 single point on a slab in our DFT code, with a search for lower electronic states, 3 runs (100 to 121 atoms): 44 to 4,682 s each on 16 vCPUs (AMD EPYC, Intel Xeon).", "r²SCAN+rVV10 single point on a slab in our DFT code, with a search for lower electronic states, 2 runs (100 to 121 atoms): 226 to 568 s each on 16 vCPUs (AMD EPYC).", "optB88-vdW single point on a slab in our DFT code, with a search for lower electronic states, 2 runs (100 to 121 atoms): 54 to 119 s each on 16 vCPUs (AMD EPYC).", "RPBE single point on a slab in our DFT code, with a search for lower electronic states, 2 runs (100 to 121 atoms): 52 to 59 s each on 16 vCPUs (AMD EPYC, Intel Xeon).", "searches for saddles and their ends with a learned potential, and not DFT (121 atoms): 31 s on one shared H100.", "rev-vdW-DF2 force constants of an adsorbate by finite differences in our DFT code, 4 runs (121 atoms): 1,086 to 3,008 s each on 16 vCPUs (AMD EPYC, Intel Xeon)."]}